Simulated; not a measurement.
{"formula": "K2NpF6", "space_group": "Immm", "property": "refractive index and optical absorption", "method": {"name": "r²SCAN by independent particles, moved to HSE06's gap, without excitons, local fields, phonons or spin–orbit coupling", "program": "dft", "known_error": "We have no test on magnets, and in our tests on 54 other crystals with direct gaps over 1.2 eV, it missed the refractive index measured below the gap by 3% on average."}, "notes": ["Spin–orbit coupling, which is left out, splits a partly filled f shell, and may change the gap and this spectrum markedly.", "The onsets share the error of HSE06's gap. We have no test on such magnets, and in our tests on four magnetic dioxides of actinides HSE06 missed the measured gap by 0.3 eV on average.", "Coordinates of k are in the reciprocal axes of the conventional cell.", "The remaining notes are on the crystal's structure and ground state.", "A partly filled 5f shell has several states in r²SCAN, and a calculation can end in one that is up to 0.1 eV per atom above the lowest, with another gap and another ranking of the magnetic orders.", "The ground state's moments on neptunium are the spins alone, without the orbital moments that spin–orbit coupling brings. The real moments on neptunium, and their order, may be quite different, or they may vanish.", "r²SCAN puts the filled 5f levels of neptunium too high and the empty ones too low, so the real gap may be much wider than r²SCAN's, as it was by 1.5 to 2 eV in our tests of three dioxides.", "r²SCAN can choose the wrong magnetic order, or give one to a crystal that really has none."], "caution": "Some of these results are doubtful; see the notes after them.", "values": {"refractive_index_at_long_wavelengths": 1.48, "electronic_permittivity": 2.18, "refractive_index_at_589_nm": 1.49, "refractive_index_at_589_nm_by_polarisation": {"along a": 1.47, "along b": 1.48, "along c": 1.5}, "birefringence_at_long_wavelengths": 0.027, "birefringence_at_589_nm": 0.028, "abbe_number": 77, "onset_of_direct_absorption_at_1_per_μm_eV": 4.45, "onset_above_band_gap_eV": 0.46, "onset_of_direct_absorption_at_10_per_μm_eV": 7.29, "direct_absorption_at_589_nm_per_μm": 0, "efficiency_of_an_ideal_solar_cell_0.5_μm_thick_by_direct_absorption_percent": 0.0}, "structure": {"cell": {"a": 4.071, "b": 6.088, "c": 12.288}, "sites": [["K", "4i", 0, 0, 0.3322], ["Np", "2a", 0, 0, 0], ["F", "4h", 0, 0.2979, 0.5], ["F", "8l", 0, 0.223, 0.1409]], "relaxed_in": "r²SCAN", "starting_structure": "a calculated one, made by putting other elements into a structure from the Materials Project or the Crystallography Open Database and relaxing it with the learned potential PET-OMat"}, "ground_state": {"method": "r²SCAN", "program": "dft", "energy_above_hull_meV_per_atom": 0, "magnetic_order": "ferromagnetic", "kind_of_order_is_decided_in_this_method": false}, "notes_on_the_results": {"notes": ["Every transition is moved up by 2.41 eV, which makes the least direct gap 4.01 eV, as in HSE06. The band gap in HSE06 is 3.98 eV, and without phonons nothing is absorbed between the two.", "The transition across r²SCAN's least direct gap, at the zone-boundary point k = (0.5, 0.5, 0), is forbidden or nearly so: its Kane energy 2|p|²/m is under 0.01 eV. No transition at that point up to 3.0 eV higher has a mean Kane energy of 1 eV.", "Direct absorption that is under 1 per μm, but can still matter in a thick piece, begins at the least direct gap of 4.01 eV.", "Some polarisation reaches 1 per μm at 4.41 eV, but from 4.71 to 7.04 eV none does, and only at 7.17 eV do they all. By axis, it is first reached at 4.41 eV along a, 7.04 eV along b and 7.17 eV along c. In between, the strongest absorption falls back to 0.00 per μm, at 4.85 eV.", "Up to 11 eV, the mean ε₂, smoothed by 0.1 eV, has peaks of 0.53 at 7.4 eV, 1.4 at 9.0 eV and 1.1 at 10.9 eV.", "The shift exceeds the gap that it corrects, so the strength of the absorption near the edge is uncertain. Where that absorption is strong, the index is uncertain too, even at long wavelengths. In a magnet one shift for all transitions is crude, and those within an ion's own shell, which colour many such crystals, are missing. With Np, spin–orbit coupling could lower the edge by anything from almost nothing to about 1.2 eV, and no value from this spectrum is corrected for that. If p, d or f levels of Np form a band edge, spin–orbit coupling mixes them, which can brighten a weak or forbidden transition, though not one that parity forbids, and can shrink the spread between polarisations. r²SCAN misplaces the f levels of Np, so the transitions from or to them are unreliable.", "A weaker band lies below the main absorption, and the onset at 1 per μm may be either's.", "The remaining notes are on the crystal's structure and ground state.", "The magnetic order is undecided, since the lowest states are too close to rank with confidence."]}, "run_times": {"this_property": ["HSE06 single point with band energies, 2 runs (9 atoms, 48 k-points, bands at 2 k-points, spin-polarised): 88 to 99 s each on 16 vCPUs (Intel Xeon).", "PBEsol+U single point, 2 runs (9 atoms, 16 k-points, spin-polarised): 8 to 9 s each on 4 vCPUs (Intel Xeon).", "PBEsol+U search for the lowest filling of the orbitals (9 atoms, 16 k-points, spin-polarised, light settings): 27 s on 4 vCPUs (Intel Xeon).", "r²SCAN single point with independent-particle optics, 2 runs (9 atoms, 240 k-points, spin-polarised): 1.7 min (1 k-point for the optics, 27 empty bands) and 26 min (44 empty bands, k·p interpolation between the k-points) on 4 vCPUs (Intel Xeon).", "Together these used 2.7 vCPU-hours."]}}